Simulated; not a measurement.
{"formula": "NbCoIrZn", "space_group": "F-43m", "property": "Mössbauer parameters", "of": {"nucleus": "193Ir"}, "method": {"name": "r²SCAN", "program": "dft", "known_error": "These runs use the DFT code's usual PAW data, as the ground state did."}, "notes": ["The hyperfine field rests on the calculated magnetic order, leaves out its orbital and dipolar parts, which can be as large, and isn't given as a value. It has hardly been tested at this nucleus, and may be several times off.", "Spin–orbit coupling is left out, which can move the gradients at and beside Ir. In our tests it moved some heavy elements' by next to nothing, and Bi's in Bi₂Se₃ by over half.", "The gradients are those of the magnetic state, whose order, uneven filling of the orbitals or slight distortion can give a site a gradient or an asymmetry that the structure's symmetry forbids.", "The remaining notes are on the crystal's structure and ground state.", "r²SCAN can give a metal moments that are too large, or that the real one lacks, and can choose the wrong order."], "caution": "The crystal's structure or ground state is in some doubt; see the notes after the results.", "values": {"sites": {"Ir": {"isomer_shift_mm_per_s": 1.14, "quadrupole_splitting_mm_per_s": -0.16, "Vzz_1e21_V_per_m2": -1.07, "asymmetry": 0, "Vzz_axis": "along ⟨100⟩", "contact_hyperfine_field_T": null}}}, "structure": {"cell": {"a": 6.098}, "sites": [["Nb", "4a", 0, 0, 0], ["Co", "4c", 0.25, 0.25, 0.25], ["Ir", "4d", 0.75, 0.75, 0.75], ["Zn", "4b", 0.5, 0.5, 0.5]], "relaxed_in": "r²SCAN", "starting_structure": "a calculated one from the Alexandria database"}, "ground_state": {"method": "r²SCAN", "program": "dft", "energy_above_hull_meV_per_atom": 0, "magnetic_order": "antiferromagnetic"}, "notes_on_the_results": {"notes": ["The parameters are for atoms at rest. Velocities are for the γ ray of 73 keV. The splitting has the sign of eQVzz, for the ground level's tabulated quadrupole moment Q of +751 mb (Stone, IAEA, INDC(NDS)-0833, 2021).", "At Ir, a coarser mesh of k-points changes the quadrupole splitting by 0.02 mm/s.", "At Ir the calculation gives a contact hyperfine field of size 22.4 T.", "By Löwdin's projections in the DFT code, Ir's d orbitals hold 8.10 electrons, and dxy + dx²−y² − (dxz + dyz)/2 − dz² is −0.01, with z along the axis of Vzz. These counts move charge from anions to cations, so they compare only between sites with like neighbours, and to about 0.03 electron. A positive imbalance makes Vzz more positive, but uneven p orbitals, which aren't counted, often outweigh it.", "The isomer shift is against Ir metal, from the density at the nucleus by a straight line that is fitted to the measured shifts of 7 sites. So few sites make the known error itself unsure, and five of them are complex ions, which we calculated in salts of our own choice.", "The structure's symmetry would allow no gradient at Ir, but the magnetic order, or a distortion too slight to be shown, breaks that symmetry.", "The remaining notes are on the crystal's structure and ground state.", "The crystal's relaxation moved far from the starting structure.", "The crystal's relaxation began in space group I-4m2 with 4 atoms in the primitive cell, and ended within 0.03 Å of the higher symmetry of space group F-43m."]}, "run_times": {"this_property": ["r²SCAN single point with electric field gradients (8 atoms, 3,528 k-points, spin-polarised): 80 s on 16 vCPUs (Intel Xeon).", "r²SCAN single point with electric field gradients on a coarser k-mesh as a check (8 atoms, 1,694 k-points, spin-polarised): 1.9 min on 4 vCPUs (Intel Xeon).", "r²SCAN single point (8 atoms, 768 k-points, spin-polarised): 2.4 min on 4 vCPUs (AMD EPYC).", "Together these used 39 vCPU-minutes."]}}